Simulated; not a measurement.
{"formula": "LiCa7Ge3H3", "space_group": "Pnma", "property": "Bader charges", "method": {"name": "r²SCAN, with Bader's analysis of the density", "program": "our DFT code", "known_error": "In our tests on over 100 crystals, our DFT code's and VASP's mean charges of an element differed by 0.01 e in the median, and by about 0.3 e at most, in perchlorates, where our DFT code's match a calculation with all the electrons."}, "notes": ["A Bader charge is not an oxidation state: in a salt it's usually smaller, and in an alloy it also counts how the atoms share the space.", "Our own script averages the atoms' charges, and gives any maximum of the density on a bond between two like atoms of a non-metal or metalloid to those atoms."], "structure": {"cell": {"a": 9.822, "b": 13.714, "c": 8.727}, "sites": [["Li", "4c", 0.135, 0.25, 0.2443], ["Ca", "4c", 0.3838, 0.25, 0.8047], ["Ca", "8d", 0.0892, 0.1101, 0.945], ["Ca", "8d", 0.1135, 0.6105, 0.6698], ["Ca", "8d", 0.1847, 0.119, 0.5457], ["Ge", "4c", 0.3929, 0.25, 0.4235], ["Ge", "8d", 0.1317, 0.5251, 0.2875], ["H", "4c", 0.0234, 0.25, 0.4597], ["H", "4c", 0.1334, 0.25, 0.748], ["H", "4c", 0.2479, 0.25, 0.0408]], "relaxed_in": "r²SCAN", "starting_structure": "a calculated one from the Materials Project"}, "values": {"mean_charges_e": {"Li": 0.86, "Ca": 1.34, "Ge": -2.58, "H": -0.83}, "mean_basin_volumes_Å3": {"Li": 4.0, "Ca": 15.4, "Ge": 47.7, "H": 13.0}}, "ground_state": {"method": "r²SCAN", "program": "our DFT code", "energy_above_hull_meV_per_atom": 0, "magnetic_order": "none"}, "notes_on_the_results": {"notes": ["The remaining notes are on the crystal's structure and ground state.", "At its size, the gap in r²SCAN is typically 20 to 40% too narrow, by our tests, and can be under half the real one."]}, "run_times": {"this_property": ["Our DFT code, r²SCAN single point with Bader charges (56 atoms, 36 k-points): 59 s on 16 vCPUs (Intel Xeon)."]}}